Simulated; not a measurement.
{"formula": "Zr3Tc2Al", "space_group": "P4/mmm", "property": "orbital make-up of the electronic states", "method": {"name": "r²SCAN, with Löwdin's projections of the states", "program": "our DFT code", "known_error": "In our tests on 61 crystals, our DFT code and VASP agreed within 0.05 eV on a centre and 1 point on a share nine times in ten, but another choice of orbitals often changes a share by 10 to 60% of itself, and typically moves a centre by 0.1 eV, or by 0.3 for an early metal's d and 0.7 for a metal's p."}, "notes": ["Our DFT code projects the states on free atoms' orbitals, made orthogonal by Löwdin's method, and our own script averages over energy, so counts and shares are approximate.", "A shell's centre is the mean energy of the middle 80% of its filled states, over all its element's atoms, and its marks are the means around their 10% and 90% points. Its count includes its share of the bonds, so a formally empty shell has one too.", "Energies are from the Fermi level, and states are counted down to −12 eV, or −17 for Zr 4d and Al 3p. A shell may have gaps between its marks, so its centre is a mean and needn't be a level. Weight in a distant band can pull a mark far out, and the centre too.", "Densities of states are of both spins, and are converged to about 5%, except beside narrow peaks and in dips. Those at the Fermi level are averaged over about 0.1 eV, so beside a steep edge they take in its tail.", "The rest of the states lies in shells that aren't named, such as most elements' outer s, or in no orbital, as between the atoms. Most metals' empty p shells aren't projected on, so their neighbours' counts and shares take in part of that weight."], "structure": {"cell": {"a": 3.346, "c": 9.765}, "sites": [["Zr", "1a", 0, 0, 0], ["Zr", "2g", 0, 0, 0.3235], ["Tc", "2h", 0.5, 0.5, 0.1706], ["Al", "1d", 0.5, 0.5, 0.5]], "relaxed_in": "r²SCAN", "starting_structure": "a calculated one from the Open Quantum Materials Database"}, "values": {"filled_shells": {"Zr 4d": {"electrons_per_atom": 3.0, "centre_eV": -1.98, "lower_mark_eV": -3.8, "upper_mark_eV": -0.5}, "Tc 4d": {"electrons_per_atom": 6.2, "centre_eV": -1.74, "lower_mark_eV": -3.2, "upper_mark_eV": -0.6}, "Al 3p": {"electrons_per_atom": 2.3, "centre_eV": -2.35, "lower_mark_eV": -5.1, "upper_mark_eV": -0.5}}, "states_at_the_fermi_level_per_eV_per_atom": 0.45, "mean_states_per_eV_per_atom_in_ranges_from_the_fermi_level": {"−1.5 to 0 eV": 1.16, "−0.3 to 0 eV": 0.69, "0 to 0.3 eV": 0.37, "0 to 1.5 eV": 0.4}, "shares_at_the_fermi_level_percent": {"Zr 4d": 49, "Tc 4d": 26, "Al 3p": 9, "the rest": 17}, "states_at_the_fermi_level_per_eV_per_atom_of_its_element": {"Zr 4d": 0.44, "Tc 4d": 0.36, "Al 3p": 0.24}}, "ground_state": {"method": "r²SCAN", "program": "our DFT code", "energy_above_hull_meV_per_atom": 0, "magnetic_order": "none"}, "notes_on_the_results": {"notes": ["Within 1.5 eV of the Fermi level the density of states, per eV and atom and averaged over about 0.1 eV, is highest (1.55) at −1.30 eV. Within 1.5 eV of the Fermi level it is lowest (0.18) at +0.45 eV."]}, "run_times": {"this_property": ["Our DFT code, r²SCAN single point with density of states (6 atoms, 484 k-points, 2,800-point k-mesh for the density of states): 44 s on 4 vCPUs (Intel Xeon)."]}}